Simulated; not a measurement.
{"formula": "LiInMo3O8", "space_group": "P3m1", "property": "point defect", "of": {"defect": "interstitial H"}, "method": {"name": "HSE06 supercell at one k-point, with the atoms held where r²SCAN left them after a search in PBEsol, and corrected for its size", "program": "VASP 6.6.1, with our DFT code for the band gap and the permittivities, and pydefect 0.10.1 for the correction"}, "notes": ["Charges from +1 to −1 were calculated, in a supercell of 78 atoms whose images lie 9.9 Å apart. There, at one mean-value k-point, away from Γ, VASP relaxed twelve defect structures with PBEsol, and then, with r²SCAN, the best at each charge that the defect held. A relaxation stops, often at its first step in the second functional, once it is predicted to gain under 4 meV more in the first or 8 meV in the second, and that gain is counted. One that runs out of steps may have up to 50 meV left. The size correction (after Kumagai and Oba) uses a static permittivity of 8.5 to 16.1 by axis.", "Only its likeliest places were calculated, so a lower one may have been missed. Only the nearest neighbours are listed, so longer bonds may be left out.", "The remaining notes are on the crystal's structure and ground state.", "The gap in r²SCAN is typically 20 to 30% too narrow, by our tests."], "caution": "Some of these results are doubtful; see the notes after them.", "structure": {"cell": {"a": 5.737, "c": 5.02}, "sites": [["Li", "1a", 0, 0, 0], ["In", "1b", "1/3", "2/3", 0.0331], ["Mo", "3d", 0.813, 0.187, 0.555], ["O", "1a", 0, 0, 0.3604], ["O", "1c", "2/3", "1/3", 0.8352], ["O", "3d", 0.1587, 0.8413, 0.7795], ["O", "3d", 0.5007, 0.4993, 0.3174]], "relaxed_in": "r²SCAN", "starting_structure": "a calculated one from the Materials Project"}, "values": {"host_band_gap_eV": 2.68, "stable_charges": [1, 0, -1], "transition_levels": [{"charges": "+1/0", "above_valence_band_eV": 1.14, "below_conduction_band_eV": 1.54}, {"charges": "0/-1", "above_valence_band_eV": 2.54, "below_conduction_band_eV": 0.14}]}, "ground_state": {"method": "r²SCAN", "program": "our DFT code", "energy_above_hull_meV_per_atom": 0, "magnetic_order": "none"}, "notes_on_the_results": {"notes": ["VASP then ran HSE06 on three of the defect's structures and on the perfect cell, with the atoms held. Those are the states that were stable in r²SCAN or might become so, and the hybrid hasn't tested any other charge. The valence-band top is the perfect cell's highest level, moved by r²SCAN's step from its k-point to the true top, and the gap of 2.7 eV is HSE06's by our DFT code.", "As the Fermi level rises through the gap, the defect's charge goes from +1 to 0, then −1. (+1/0) lies 1.14 eV above the valence-band top and 1.54 eV below the conduction-band bottom. (0/−1) lies 2.54 eV above the valence-band top and 0.14 eV below the conduction-band bottom.", "Counting from the valence-band top, the study from r²SCAN's energies, in the same gap, has (+1/0) at 1.20 eV; (0/−1) at 2.36 eV.", "At a charge of +1, it has 1 O at 0.99 Å, and one Li atom has moved 1.8 Å away from it. At a charge of 0, with one unpaired electron and 73% of the atoms' spin on two Mo, it has 1 O at 1.03 Å. At a charge of −1, it has 1 O at 1.02 Å.", "At a charge of −1, HSE06 leaves a force of 0.8 eV/Å, net of any in the perfect cell, on an atom, so that state might gain up to some tenths of an eV by relaxing.", "In the study in r²SCAN, the last electron at a charge of −1 is bound hardly more deeply, if at all, than one that traps itself in the perfect crystal, which gains 0.31 eV with its self-interaction avoided. So it may belong or pass to the host, and that charge may not be stable. In such a compound of Mo, HSE06's gap may be too wide as well as too narrow, and the levels' depths err with it."], "on_the_method": {"known_error": "This sort of defect wasn't checked systematically, but donors' levels deeper than 0.1 eV were 0.3 eV from measured ones on average, and anion vacancies' 0.5 eV."}}, "run_times": {"this_property": ["Our DFT code, r²SCAN single point (13 atoms, 80 k-points): 7 s on 4 vCPUs (Intel Xeon).", "Our DFT code, HSE06 single point with band energies (13 atoms, 80 k-points, bands at 2 k-points): 38 s on 16 vCPUs (Intel Xeon).", "Our DFT code, r²SCAN single point with band energies (13 atoms, 150 k-points, bands at 4 k-points): 11 s on 4 vCPUs (Intel Xeon).", "Our DFT code, r²SCAN DFPT Γ-point phonons, permittivity and Born charges with their ground state (13 atoms, 150 k-points, further k-points of its own for the field's response): 49 s on 16 vCPUs (Intel Xeon).", "pydefect, finite-size charge corrections, 14 runs: 2 to 3 s each on 4 vCPUs, summing to 30 s.", "Its runs, timed or not, include those on the perfect crystal, and the semilocal search for the defect's structures."]}}